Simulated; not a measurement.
{"material": "amorphous SiO₂/largely crystalline HfO₂ with an oxide layer of Dy, at 3.6×10¹⁴ cations/cm²", "family": "thinner and thicker dipole layers between amorphous silica and largely crystalline hafnia", "design": {"dopant": "Dy", "codopant": null, "share": 50, "cations": 4}, "added_cations_1e14_per_cm2": {"Dy": 3.63}, "method": "Learned potentials made this structure. NEP89 quenched the two films, and PET-MAD relaxed them, and then, with every mass set to 25 u, melted the middle of the stack at 5000 K, held it at 3200 K for 4.5 ps, cooled it to 1400 K in 9 ps and then to 100 K, and relaxed it. r²SCAN in our DFT code at 500 eV (PAW, Γ point, dipole correction) then relaxed it for up to 12 steps, towards 0.12 eV/Å. Atoms tagged 0 stayed where the potentials put them, and those tagged 2 moved as one body. The undoped stacks' and crystalline oxides' values were calculated beforehand in our DFT code, with the same PAW files. A threshold shift is the vacuum step of a blank, which is the same stack with a layer of HfO₂, less this stack's. The learned potential is poor for open 4f shells, so it melted Y in place of Dy, and only the DFT relaxation tells the two apart. There Dy is trivalent, with its 4f electrons held in the core, so their levels are left out of the gap. The blank's layer has as many cations as this one. What HSE06 adds to the blank is taken from a blank with eight. No cell was tested for whether bonds still join the silica to the hafnia.", "check_against_measurements": "At this dose the method failed its check. With La, Al and Y, mean shifts from the blank were 0.165 V off, where predicting no shift gives 0.166, though the three came out in the measured order. From the stack with no layer, which wasn't the check's zero, they were 0.05 V off. The measured values were interpolated or scaled from other doses, and the other elements and quantities are unchecked at this one. Measured with Dy alone, in other stacks: about −0.25 V from a 1 nm cap, of which an unknown share reached the interface (Van Elshocht et al., Journal of Vacuum Science and Technology B 27, 209, 2009).", "limits": "There is no silicon channel, gate metal or fixed charge, and the layer was put at the interface by hand. The potentials have no explicit long-range electrostatics. PET-MAD's energies favour large dipoles more than r²SCAN's do, so it probably exaggerates differences between layers. The slab's free faces can set its gap. The melt's height is fixed by an assumed volume for each oxide, which the added thickness mostly repeats.", "note": "This is one small glass. Its step scatters from glass to glass by 0.6 to 1.2 V, depending on the layer, so only the mean of many is a prediction. A state's shares are as our DFT code divides it among the atoms, and another division would give other shares.", "caution": "Some of these results are doubtful; see the notes after them.", "zero_of_the_shifts": "The blank only adds HfO₂ to HfO₂, which should shift nothing, yet its vacuum step lies 0.21 ± 0.05 V from that of the stack with no layer, for an unknown cause. So the zero of these shifts is unsure by about that much, and those from the blank were mostly more negative than the measured ones. This layer's mean shift is negative from the blank and positive from the stack with no layer, so the calculation doesn't show which way it moves a threshold.", "threshold_shift_of_all_cells_V": {"mean": -0.096, "standard_error": 0.072, "cells": 127, "mean_from_the_stack_with_no_layer": 0.116}, "r2SCAN": {"vacuum_step_hafnia_less_silica_eV": 0.303, "slab_gap_eV": 3.363, "highest_filled_state_shares": {"O": 0.95, "Si": 0.0, "Hf": 0.05, "Dy": 0.0}, "lowest_empty_state_shares": {"O": 0.59, "Si": 0.1, "Hf": 0.14, "Dy": 0.18}, "threshold_shift_V": -0.594, "largest_force_left_eV_per_angstrom": 0.11, "dopants": {"Dy": {"effective_coordination_number": 4.35, "oxygen_bond_angstrom": 2.216, "share_of_its_oxygens_on_Si": 0.27, "share_of_its_oxygens_on_Hf": 0.93}}, "Si_O_Si_bridges": 44, "oxygens_on_one_Si": 8, "O_O_bonds": 0}, "structure_from_the_learned_potentials": {"cell_angstrom": [10.5, 10.5, 28.0], "elements": "O O O O Si O O Si O Si O Si O O O O O Si Si O O Si Si Si O Si O O O Si O O O Si Si O O O Si O Si O O Si O Si O O Si O O O O O Si O O O O O O Si O Si Si O O O Si O O Si O O Hf O O O O O Hf O Hf Hf O O O Hf Hf O Hf Hf O O Hf Hf O O O O O O O O O Hf O O Hf Hf O O O O O O O Hf O O O Hf Hf Hf O Hf Hf O O O Hf O O O Hf O O O Hf O Hf O Hf O O Dy Dy Dy O O O Dy O O", "tags": "1110101011001110101010100111111101010000011100000000000110011100111100011122121222121121222221111111221212212122121121211121112222122112211121221111111111", "positions_angstrom": [[9.636, 5.668, 12.028], [7.643, 8.313, 9.728], [9.375, 2.695, 12.334], [5.884, 2.443, 5.604], [3.055, 1.398, 11.482], [0.564, 1.267, 5.519], [7.712, 0.79, 14.977], [8.22, 1.629, 8.404], [8.654, 6.014, 9.595], [2.121, 5.416, 10.293], [4.979, 0.571, 7.369], [3.121, 4.092, 7.787], [6.315, 9.431, 11.718], [0.571, 9.266, 9.872], [1.163, 5.326, 13.474], [8.508, 2.124, 5.364], [9.883, 0.055, 11.919], [9.2, 8.319, 5.981], [1.553, 8.227, 9.123], [8.0, 7.351, 5.375], [5.62, 0.806, 9.98], [5.835, 0.018, 8.622], [6.592, 8.003, 10.93], [1.862, 1.843, 8.881], [3.276, 1.653, 5.735], [4.431, 7.933, 9.078], [8.423, 2.068, 9.926], [3.205, 4.954, 9.17], [1.121, 4.238, 10.697], [10.107, 6.122, 13.536], [6.95, 1.653, 12.03], [1.333, 6.725, 9.729], [7.012, 6.582, 7.652], [8.273, 5.673, 11.141], [3.934, 6.487, 6.274], [3.072, 8.632, 9.572], [9.583, 1.3, 7.601], [5.411, 6.386, 5.579], [4.66, 1.943, 6.554], [0.157, 7.94, 5.332], [6.974, 6.236, 6.051], [2.014, 0.184, 11.673], [3.144, 1.85, 9.915], [8.089, 2.66, 11.371], [1.915, 0.639, 7.79], [9.534, 1.0, 5.997], [1.792, 3.168, 7.919], [2.84, 7.321, 5.414], [8.152, 7.243, 8.612], [7.395, 0.229, 8.216], [2.162, 9.77, 5.528], [4.149, 7.168, 7.715], [7.429, 4.682, 5.733], [3.195, 5.057, 6.499], [1.643, 8.293, 5.912], [2.693, 2.703, 12.401], [5.212, 7.312, 10.375], [9.048, 9.944, 5.73], [7.467, 2.858, 7.646], [7.287, 6.809, 11.796], [3.001, 5.769, 11.659], [5.92, 0.495, 11.517], [4.41, 3.12, 7.643], [1.981, 0.748, 6.144], [2.724, 6.034, 13.235], [0.644, 1.443, 9.92], [5.51, 8.999, 8.616], [3.804, 5.216, 14.168], [7.337, 3.072, 6.038], [9.196, 7.953, 7.584], [1.437, 8.235, 7.508], [0.555, 0.064, 10.863], [5.371, 8.183, 16.309], [8.44, 8.477, 16.324], [2.209, 0.517, 22.24], [0.457, 6.915, 22.664], [7.535, 4.202, 11.256], [2.213, 9.764, 20.656], [7.552, 3.439, 19.08], [5.71, 9.771, 20.652], [9.208, 0.518, 22.238], [5.71, 7.244, 20.853], [4.198, 9.395, 17.408], [5.709, 0.521, 22.237], [2.92, 5.49, 17.205], [0.682, 2.4, 14.193], [5.709, 1.994, 20.847], [6.191, 1.601, 15.84], [7.461, 8.358, 21.136], [7.46, 4.475, 22.609], [5.709, 5.77, 22.241], [0.461, 3.103, 21.138], [3.961, 4.474, 22.613], [0.436, 2.998, 19.066], [7.093, 7.36, 17.113], [0.728, 3.47, 12.538], [6.763, 3.338, 14.29], [4.01, 3.393, 18.998], [10.395, 7.644, 13.811], [2.029, 2.522, 17.197], [0.46, 4.473, 22.609], [9.21, 7.239, 20.843], [0.424, 7.89, 16.726], [7.463, 6.918, 22.663], [2.931, 7.876, 16.322], [7.46, 3.107, 21.135], [2.21, 7.236, 20.85], [7.644, 8.292, 18.829], [3.958, 8.356, 21.14], [9.335, 4.279, 18.413], [7.46, 9.725, 22.611], [0.458, 9.723, 22.607], [5.39, 6.034, 17.852], [2.21, 1.986, 20.849], [3.566, 8.248, 18.895], [4.426, 1.91, 14.823], [3.958, 6.916, 22.668], [4.428, 6.348, 16.055], [9.211, 1.989, 20.849], [9.116, 3.402, 16.687], [6.209, 3.387, 16.794], [2.147, 4.056, 18.409], [3.959, 3.107, 21.138], [1.305, 8.421, 15.026], [0.586, 8.493, 19.073], [9.428, 9.01, 17.976], [2.209, 5.767, 22.242], [5.709, 4.522, 20.654], [3.959, 1.666, 22.664], [3.961, 9.724, 22.613], [5.781, 4.236, 18.552], [7.458, 1.668, 22.662], [9.207, 9.767, 20.653], [2.556, 10.426, 17.04], [1.811, 7.227, 18.057], [9.21, 4.516, 20.652], [0.46, 1.664, 22.667], [8.11, 5.638, 17.483], [7.766, 4.476, 15.634], [0.64, 5.544, 18.424], [9.209, 5.769, 22.236], [6.362, 5.984, 15.457], [0.46, 8.352, 21.135], [2.212, 4.515, 20.657], [10.008, 0.311, 17.737], [9.588, 0.808, 13.968], [2.293, 1.473, 15.396], [4.92, 3.36, 13.365], [2.657, 7.532, 13.728], [0.956, 10.282, 14.712], [5.472, 0.388, 17.205], [1.304, 0.795, 18.65], [4.504, 0.986, 12.175], [9.215, 5.302, 14.534]]}, "structure_after_r2SCAN": {"cell_angstrom": [10.5, 10.5, 28.0], "elements": "O O O O Si O O Si O Si O Si O O O O O Si Si O O Si Si Si O Si O O O Si O O O Si Si O O O Si O Si O O Si O Si O O Si O O O O O Si O O O O O O Si O Si Si O O O Si O O Si O O Hf O O O O O Hf O Hf Hf O O O Hf Hf O Hf Hf O O Hf Hf O O O O O O O O O Hf O O Hf Hf O O O O O O O Hf O O O Hf Hf Hf O Hf Hf O O O Hf O O O Hf O O O Hf O Hf O Hf O O Dy Dy Dy O O O Dy O O", "tags": "1110101011001110101010100111111101010000011100000000000110011100111100011122121222121121222221111111221212212122121121211121112222122112211121221111111111", "positions_angstrom": [[9.657, 5.672, 12.006], [7.63, 8.321, 9.708], [9.347, 2.68, 12.33], [5.884, 2.443, 5.604], [3.024, 1.375, 11.479], [0.564, 1.267, 5.519], [7.631, 0.776, 14.876], [8.22, 1.629, 8.404], [8.668, 6.026, 9.584], [2.082, 5.389, 10.284], [4.979, 0.571, 7.369], [3.121, 4.092, 7.787], [6.295, 9.434, 11.701], [0.548, 9.234, 9.858], [1.148, 5.327, 13.48], [8.508, 2.124, 5.364], [9.874, 0.044, 11.901], [9.2, 8.319, 5.981], [1.533, 8.191, 9.127], [8.0, 7.351, 5.375], [5.613, 0.816, 9.968], [5.835, 0.018, 8.622], [6.596, 8.005, 10.927], [1.862, 1.843, 8.881], [3.276, 1.653, 5.735], [4.422, 7.914, 9.094], [8.418, 2.071, 9.92], [3.198, 4.943, 9.172], [1.102, 4.197, 10.686], [10.089, 6.111, 13.537], [6.915, 1.68, 12.001], [1.285, 6.677, 9.676], [7.012, 6.582, 7.652], [8.29, 5.68, 11.131], [3.934, 6.487, 6.274], [3.049, 8.567, 9.601], [9.583, 1.3, 7.601], [5.411, 6.386, 5.579], [4.66, 1.943, 6.554], [0.157, 7.94, 5.332], [6.974, 6.236, 6.051], [2.016, 0.132, 11.624], [3.137, 1.846, 9.913], [8.07, 2.669, 11.364], [1.915, 0.639, 7.79], [9.534, 1.0, 5.997], [1.792, 3.168, 7.919], [2.84, 7.321, 5.414], [8.152, 7.243, 8.612], [7.395, 0.229, 8.216], [2.162, 9.77, 5.528], [4.149, 7.168, 7.715], [7.429, 4.682, 5.733], [3.195, 5.057, 6.499], [1.643, 8.293, 5.912], [2.625, 2.661, 12.394], [5.23, 7.285, 10.364], [9.048, 9.944, 5.73], [7.467, 2.858, 7.646], [7.317, 6.826, 11.785], [2.951, 5.786, 11.636], [5.902, 0.503, 11.51], [4.41, 3.12, 7.643], [1.981, 0.748, 6.144], [2.692, 6.045, 13.22], [0.64, 1.419, 9.901], [5.474, 9.009, 8.636], [3.77, 5.205, 14.126], [7.337, 3.072, 6.038], [9.196, 7.953, 7.584], [1.437, 8.235, 7.508], [0.543, 0.04, 10.844], [5.331, 8.155, 16.327], [8.396, 8.505, 16.343], [2.149, 0.471, 22.206], [0.397, 6.87, 22.631], [7.549, 4.218, 11.225], [2.153, 9.718, 20.622], [7.49, 3.404, 19.034], [5.65, 9.725, 20.619], [9.148, 0.472, 22.204], [5.65, 7.198, 20.82], [4.148, 9.37, 17.401], [5.649, 0.475, 22.203], [2.884, 5.466, 17.186], [0.647, 2.405, 14.197], [5.649, 1.948, 20.813], [6.147, 1.584, 15.808], [7.4, 8.312, 21.102], [7.4, 4.43, 22.576], [5.649, 5.725, 22.207], [0.401, 3.058, 21.104], [3.901, 4.429, 22.579], [0.38, 2.963, 19.024], [7.071, 7.343, 17.1], [0.685, 3.472, 12.565], [6.716, 3.343, 14.246], [3.946, 3.352, 18.962], [10.358, 7.628, 13.832], [1.99, 2.489, 17.183], [0.399, 4.428, 22.576], [9.15, 7.193, 20.81], [0.374, 7.891, 16.699], [7.402, 6.872, 22.629], [2.892, 7.861, 16.294], [7.4, 3.062, 21.102], [2.149, 7.191, 20.816], [7.578, 8.249, 18.822], [3.898, 8.31, 21.106], [9.272, 4.219, 18.382], [7.4, 9.68, 22.577], [0.398, 9.677, 22.573], [5.368, 5.993, 17.834], [2.15, 1.941, 20.815], [3.516, 8.213, 18.865], [4.38, 1.894, 14.794], [3.897, 6.87, 22.634], [4.403, 6.332, 16.062], [9.151, 1.944, 20.815], [9.021, 3.342, 16.647], [6.14, 3.373, 16.747], [2.092, 4.034, 18.39], [3.899, 3.061, 21.104], [1.275, 8.431, 15.029], [0.539, 8.467, 19.04], [9.365, 9.022, 18.012], [2.149, 5.721, 22.208], [5.649, 4.476, 20.621], [3.899, 1.621, 22.63], [3.901, 9.679, 22.58], [5.713, 4.188, 18.533], [7.398, 1.622, 22.628], [9.147, 9.721, 20.619], [2.496, 10.395, 17.013], [1.742, 7.2, 18.024], [9.15, 4.47, 20.618], [0.399, 1.619, 22.634], [8.113, 5.621, 17.433], [7.717, 4.461, 15.612], [0.586, 5.51, 18.372], [9.149, 5.724, 22.202], [6.323, 5.982, 15.432], [0.4, 8.307, 21.102], [2.152, 4.47, 20.623], [9.972, 0.309, 17.75], [9.547, 0.813, 13.95], [2.265, 1.445, 15.396], [4.866, 3.34, 13.348], [2.615, 7.547, 13.688], [0.902, 10.285, 14.686], [5.411, 0.376, 17.153], [1.279, 0.773, 18.652], [4.479, 0.976, 12.154], [9.195, 5.233, 14.479]]}, "notes_on_the_results": {"known_limit": "Where our DFT code holds a lanthanide's 4f shell in the core, it uses pslibrary's PAW files with an added f projector. That projector was set by agreement with VASP, so a repeat in VASP isn't wholly independent. "}, "run_times": ["melt and quench of 2 cells with the learned potential PET-MAD, 64 runs (154 atoms): 2,453 to 8,651 s each on 4 vCPUs (AMD EPYC, Intel Xeon).", "r²SCAN relaxation in our DFT code, 128 runs (154 atoms): 119 to 1,497 s each on 16 vCPUs (AMD EPYC, Intel Xeon).", "HSE06 single point in our DFT code, 4 runs (154 atoms): 420 to 805 s each on 16 vCPUs (AMD EPYC, Intel Xeon)."]}